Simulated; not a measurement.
{"series": "Ions by the loss of NH2 from M(NH2), in the gas", "what_changes": "the central atom, M", "about": "These values are gathered from the members' own records, and the series may have further members that aren't given here. A pair of members is compared in the methods that have both. The methods disagree on it if two put it in opposite orders, each by more than any stated margin, and it's otherwise too close to tell if one is within that margin. Signs are counted likewise. A percentage is null where the mean size is within the margin. Agreement between methods doesn't show that they're right.", "quantities": [{"quantity": "the threshold at 0 K of dissociative attachment, with the electron on what is lost, in eV", "methods_and_checks": ["A threshold is the least energy that an electron has to bring for the parts at rest, with no barrier or resonance calculated, and a negative one means that the step gives out energy. Single points in PySCF, in a triple-zeta basis with diffuse functions (quadruple zeta for CCSD(T)), on ωB97X-D3(BJ) structures, with a shared spin–orbit shift and, unless the value is vertical, zero-point energy. A member may never have been made. Each ion has the lowest form that any start reached. Other isomers weren't searched for, and may lie lower. Thresholds of attachment aren't checked against measurements."], "members": [{"member": "e⁻ + Mg(NH2) → Mg + NH2⁻", "ωB97M-V": 1.06, "PBE0-D3(BJ)": 1.37, "r²SCAN-D4": 1.52, "B2GP-PLYP-D3(BJ)": 1.29, "CCSD(T)": 1.21}, {"member": "e⁻ + Sc(NH2) → Sc + NH2⁻", "note": "In the reference determinant of CCSD(T), Sc(NH2) is a mixture of spins (⟨S²⟩ is 0.28, against 0.00 for a pure singlet), which makes CCSD(T) and B2GP-PLYP-D3(BJ) less sure.", "ωB97M-V": 2.91, "PBE0-D3(BJ)": 3.09, "r²SCAN-D4": 3.27, "B2GP-PLYP-D3(BJ)": 2.92, "CCSD(T)": 3.07}, {"member": "e⁻ + Y(NH2) → Y + NH2⁻", "note": "One determinant may give only part of the spin–orbit lowering of the free Y, so thresholds that produce it may be too high.", "ωB97M-V": 3.57, "PBE0-D3(BJ)": 3.6, "r²SCAN-D4": 3.38, "B2GP-PLYP-D3(BJ)": 3.67, "CCSD(T)": 3.64}, {"member": "e⁻ + La(NH2) → La + NH2⁻", "note": "In the reference determinant of CCSD(T), La is a mixture of spins (⟨S²⟩ is 1.19, against 0.75 for a pure doublet), which makes CCSD(T) and B2GP-PLYP-D3(BJ) less sure. One determinant may give only part of the spin–orbit lowering of the free La, so thresholds that produce it may be too high.", "ωB97M-V": 3.4, "PBE0-D3(BJ)": 3.39, "r²SCAN-D4": 3.29, "B2GP-PLYP-D3(BJ)": 3.45, "CCSD(T)": 3.36}, {"member": "e⁻ + Ti(NH2) → Ti + NH2⁻", "note": "The methods disagree on the spin of Ti: the quintet is lower in r²SCAN-D4, by up to 0.37 eV. The relaxed Ti is taken as the triplet in every method.", "ωB97M-V": 2.6, "PBE0-D3(BJ)": 3.09, "r²SCAN-D4": 3.46, "B2GP-PLYP-D3(BJ)": 2.58, "CCSD(T)": 2.53}, {"member": "e⁻ + Zr(NH2) → Zr + NH2⁻", "note": "The methods disagree on the spin of Zr(NH2): the quartet is lower in PBE0-D3(BJ) and r²SCAN-D4, by up to 0.06 eV. The relaxed Zr(NH2) is taken as the doublet in every method. In the reference determinant of B2GP-PLYP-D3(BJ), Zr(NH2) is a mixture of spins (⟨S²⟩ is 0.93, against 0.75 for a pure doublet), which makes B2GP-PLYP-D3(BJ) less sure. Its own record has more doubts.", "ωB97M-V": 3.29, "PBE0-D3(BJ)": 3.47, "r²SCAN-D4": 3.41, "B2GP-PLYP-D3(BJ)": 3.28, "CCSD(T)": 3.31}, {"member": "e⁻ + Hf(NH2) → Hf + NH2⁻", "note": "One determinant may give only part of the spin–orbit lowering of the free Hf, so thresholds that produce it may be too high.", "ωB97M-V": 3.73, "PBE0-D3(BJ)": 3.83, "r²SCAN-D4": 3.82, "B2GP-PLYP-D3(BJ)": 3.78, "CCSD(T)": 3.73}, {"member": "e⁻ + V(NH2) → V + NH2⁻", "note": "The methods disagree on the spin of V: the sextet is lower in PBE0-D3(BJ) and r²SCAN-D4, by up to 0.53 eV. The relaxed V is taken as the quartet in every method.", "ωB97M-V": 2.66, "PBE0-D3(BJ)": 3.25, "r²SCAN-D4": 3.42, "B2GP-PLYP-D3(BJ)": 2.59, "CCSD(T)": 2.64}, {"member": "e⁻ + Nb(NH2) → Nb + NH2⁻", "ωB97M-V": 3.17, "PBE0-D3(BJ)": 3.25, "r²SCAN-D4": 3.23, "B2GP-PLYP-D3(BJ)": 3.27, "CCSD(T)": 3.19}, {"member": "e⁻ + Ta(NH2) → Ta + NH2⁻", "note": "In the reference determinant of B2GP-PLYP-D3(BJ), Ta(NH2) is a mixture of spins (⟨S²⟩ is 2.20, against 2.00 for a pure triplet), which makes B2GP-PLYP-D3(BJ) less sure. One determinant may give only part of the spin–orbit lowering of the free Ta, so thresholds that produce it may be too high.", "ωB97M-V": 3.18, "PBE0-D3(BJ)": 3.44, "r²SCAN-D4": 3.59, "B2GP-PLYP-D3(BJ)": 3.26, "CCSD(T)": 3.17}, {"member": "e⁻ + Mo(NH2) → Mo + NH2⁻", "note": "Mo(NH2) keeps 1 imaginary mode, of up to 197i cm⁻¹, which pushing the atoms that way didn't remove.", "ωB97M-V": 2.09, "PBE0-D3(BJ)": 2.1, "r²SCAN-D4": 2.06, "B2GP-PLYP-D3(BJ)": 2.12, "CCSD(T)": 1.97}, {"member": "e⁻ + W(NH2) → W + NH2⁻", "note": "The methods disagree on the spin of W(NH2): the sextet is lower in PBE0-D3(BJ) and r²SCAN-D4, by up to 0.19 eV. The relaxed W(NH2) is taken as the quartet in every method. The spin–orbit shift, which is only rough for a transition metal's ions, is 0.31 eV for this value. Its own record has more doubts.", "ωB97M-V": 3.3, "PBE0-D3(BJ)": 2.92, "r²SCAN-D4": 2.78, "B2GP-PLYP-D3(BJ)": 3.32, "CCSD(T)": 3.08}, {"member": "e⁻ + Re(NH2) → Re + NH2⁻", "ωB97M-V": 1.97, "PBE0-D3(BJ)": 2.2, "r²SCAN-D4": 2.32, "B2GP-PLYP-D3(BJ)": 2.01, "CCSD(T)": 1.77}, {"member": "e⁻ + Ru(NH2) → Ru + NH2⁻", "note": "One determinant may give only part of the spin–orbit lowering of the free Ru, so thresholds that produce it may be too high.", "ωB97M-V": 2.15, "PBE0-D3(BJ)": 2.08, "r²SCAN-D4": 2.16, "B2GP-PLYP-D3(BJ)": 2.0, "CCSD(T)": 1.92}, {"member": "e⁻ + Co(NH2) → Co + NH2⁻", "note": "In ωB97M-V, Co(NH2) is a mixture of spins (⟨S²⟩ is 2.20, against 2.00 for a pure triplet), and no energy is corrected for that.", "ωB97M-V": 2.32, "PBE0-D3(BJ)": 2.17, "r²SCAN-D4": 2.24, "B2GP-PLYP-D3(BJ)": 1.66, "CCSD(T)": 2.24}, {"member": "e⁻ + Rh(NH2) → Rh + NH2⁻", "note": "The doublet of Rh lies too close to its quartet to be sure of its spin. One determinant may give only part of the spin–orbit lowering of the free Rh, so thresholds that produce it may be too high.", "ωB97M-V": 2.07, "PBE0-D3(BJ)": 1.96, "r²SCAN-D4": 2.04, "B2GP-PLYP-D3(BJ)": 1.84, "CCSD(T)": 1.82}, {"member": "e⁻ + Ir(NH2) → Ir + NH2⁻", "ωB97M-V": 2.44, "PBE0-D3(BJ)": 2.5, "r²SCAN-D4": 2.67, "B2GP-PLYP-D3(BJ)": 2.46, "CCSD(T)": 2.38}, {"member": "e⁻ + Ni(NH2) → Ni + NH2⁻", "note": "The double hybrid lies 0.97 eV outside the other functionals' range for this value. Either side may be wrong, as where one determinant describes a species badly. In the reference determinant of CCSD(T), Ni(NH2) is a mixture of spins (⟨S²⟩ is 1.24, against 0.75 for a pure doublet), which makes CCSD(T) and B2GP-PLYP-D3(BJ) less sure. Its own record has more doubts.", "ωB97M-V": 2.17, "PBE0-D3(BJ)": 2.1, "r²SCAN-D4": 2.27, "B2GP-PLYP-D3(BJ)": 1.13, "CCSD(T)": 2.16}, {"member": "e⁻ + Cu(NH2) → Cu + NH2⁻", "ωB97M-V": 1.9, "PBE0-D3(BJ)": 1.85, "r²SCAN-D4": 2.04, "B2GP-PLYP-D3(BJ)": 1.89, "CCSD(T)": 1.93}, {"member": "e⁻ + Zn(NH2) → Zn + NH2⁻", "ωB97M-V": 0.34, "PBE0-D3(BJ)": 0.51, "r²SCAN-D4": 0.6, "B2GP-PLYP-D3(BJ)": 0.39, "CCSD(T)": 0.33}, {"member": "e⁻ + B(NH2) → B + NH2⁻", "ωB97M-V": 5.03, "PBE0-D3(BJ)": 5.0, "r²SCAN-D4": 4.89, "B2GP-PLYP-D3(BJ)": 4.86, "CCSD(T)": 4.78}, {"member": "e⁻ + Al(NH2) → Al + NH2⁻", "ωB97M-V": 3.77, "PBE0-D3(BJ)": 3.67, "r²SCAN-D4": 3.64, "B2GP-PLYP-D3(BJ)": 3.68, "CCSD(T)": 3.64}, {"member": "e⁻ + Ga(NH2) → Ga + NH2⁻", "ωB97M-V": 2.99, "PBE0-D3(BJ)": 3.04, "r²SCAN-D4": 3.04, "B2GP-PLYP-D3(BJ)": 3.04, "CCSD(T)": 2.97}, {"member": "e⁻ + In(NH2) → In + NH2⁻", "ωB97M-V": 2.37, "PBE0-D3(BJ)": 2.41, "r²SCAN-D4": 2.4, "B2GP-PLYP-D3(BJ)": 2.41, "CCSD(T)": 2.33}, {"member": "e⁻ + Si(NH2) → Si + NH2⁻", "ωB97M-V": 3.76, "PBE0-D3(BJ)": 3.8, "r²SCAN-D4": 3.76, "B2GP-PLYP-D3(BJ)": 3.69, "CCSD(T)": 3.62}, {"member": "e⁻ + Ge(NH2) → Ge + NH2⁻", "note": "One determinant may give only part of the spin–orbit lowering of the free Ge, so thresholds that produce it may be too high.", "ωB97M-V": 2.96, "PBE0-D3(BJ)": 3.06, "r²SCAN-D4": 3.08, "B2GP-PLYP-D3(BJ)": 3.0, "CCSD(T)": 2.89}, {"member": "e⁻ + Sn(NH2) → Sn + NH2⁻", "note": "One determinant may give only part of the spin–orbit lowering of the free Sn, so thresholds that produce it may be too high.", "ωB97M-V": 2.35, "PBE0-D3(BJ)": 2.43, "r²SCAN-D4": 2.44, "B2GP-PLYP-D3(BJ)": 2.38, "CCSD(T)": 2.29}, {"member": "e⁻ + P(NH2) → P + NH2⁻", "note": "The methods disagree on the spin of P(NH2): the singlet is lower in ωB97M-V, by up to 0.10 eV. The relaxed P(NH2) is taken as the triplet in every method.", "ωB97M-V": 2.55, "PBE0-D3(BJ)": 2.65, "r²SCAN-D4": 2.58, "B2GP-PLYP-D3(BJ)": 2.43, "CCSD(T)": 2.27}, {"member": "e⁻ + As(NH2) → As + NH2⁻", "note": "The singlet of As(NH2) lies too close to its triplet to be sure of its spin.", "ωB97M-V": 1.97, "PBE0-D3(BJ)": 2.1, "r²SCAN-D4": 2.07, "B2GP-PLYP-D3(BJ)": 1.93, "CCSD(T)": 1.77}, {"member": "e⁻ + Sb(NH2) → Sb + NH2⁻", "note": "The singlet of Sb(NH2) lies too close to its triplet to be sure of its spin.", "ωB97M-V": 1.72, "PBE0-D3(BJ)": 1.81, "r²SCAN-D4": 1.77, "B2GP-PLYP-D3(BJ)": 1.68, "CCSD(T)": 1.53}, {"member": "e⁻ + Bi(NH2) → Bi + NH2⁻", "ωB97M-V": 1.4, "PBE0-D3(BJ)": 1.49, "r²SCAN-D4": 1.43, "B2GP-PLYP-D3(BJ)": 1.38, "CCSD(T)": 1.2}, {"member": "e⁻ + Se(NH2) → Se + NH2⁻", "ωB97M-V": 2.08, "PBE0-D3(BJ)": 2.26, "r²SCAN-D4": 2.2, "B2GP-PLYP-D3(BJ)": 2.03, "CCSD(T)": 1.93}, {"member": "e⁻ + Te(NH2) → Te + NH2⁻", "ωB97M-V": 1.57, "PBE0-D3(BJ)": 1.72, "r²SCAN-D4": 1.64, "B2GP-PLYP-D3(BJ)": 1.54, "CCSD(T)": 1.44}], "agreement": {"margin": 0.05, "all methods": {"on_each_member's_sign": {"agree": 33, "disagree": 0}, "on_each_pair's_order": {"agree": 437, "disagree": 56, "too_close_to_tell": 35}}, "PBE0-D3(BJ) against ωB97M-V": {"on_each_member's_sign": {"agree": 33, "disagree": 0}, "on_each_pair's_order": {"agree": 479, "disagree": 19, "too_close_to_tell": 30}, "mean_difference": 0.0839, "mean_absolute_difference_as_percent_of_the_mean_size": 5.6, "mean_absolute_difference_in_changes_between_members_as_percent_of_their_mean_size": 18.4}, "r²SCAN-D4 against ωB97M-V": {"on_each_member's_sign": {"agree": 33, "disagree": 0}, "on_each_pair's_order": {"agree": 465, "disagree": 30, "too_close_to_tell": 33}, "mean_difference": 0.111, "mean_absolute_difference_as_percent_of_the_mean_size": 7.2, "mean_absolute_difference_in_changes_between_members_as_percent_of_their_mean_size": 26.1}, "B2GP-PLYP-D3(BJ) against ωB97M-V": {"on_each_member's_sign": {"agree": 33, "disagree": 0}, "on_each_pair's_order": {"agree": 476, "disagree": 20, "too_close_to_tell": 32}, "mean_difference": -0.057, "mean_absolute_difference_as_percent_of_the_mean_size": 4.4, "mean_absolute_difference_in_changes_between_members_as_percent_of_their_mean_size": 18.1}, "CCSD(T) against ωB97M-V": {"on_each_member's_sign": {"agree": 33, "disagree": 0}, "on_each_pair's_order": {"agree": 489, "disagree": 8, "too_close_to_tell": 31}, "mean_difference": -0.0827, "mean_absolute_difference_as_percent_of_the_mean_size": 4.3, "mean_absolute_difference_in_changes_between_members_as_percent_of_their_mean_size": 12.6}}}, {"quantity": "the threshold at 0 K of dissociative ionisation, in eV", "methods_and_checks": ["A threshold is the least energy that an electron has to bring for the parts at rest, with no barrier or resonance calculated, and a negative one means that the step gives out energy. Single points in PySCF, in a triple-zeta basis with diffuse functions (quadruple zeta for CCSD(T)), on ωB97X-D3(BJ) structures, with a shared spin–orbit shift and, unless the value is vertical, zero-point energy. A member may never have been made. Each ion has the lowest form that any start reached. Other isomers weren't searched for, and may lie lower. The check that follows covers only the members that are marked as within it. On 16 measured thresholds of dissociative ionisation (of halomethanes, three hydrides and three carbonyls), ωB97M-V is off by a mean of 0.25 eV (2.1%), which passes the limit of 3% that was set beforehand, as do its trends."], "members": [{"member": "e⁻ + Mg(NH2) → Mg⁺ + NH2 + 2 e⁻", "ωB97M-V": 9.42, "PBE0-D3(BJ)": 9.48, "r²SCAN-D4": 9.43, "B2GP-PLYP-D3(BJ)": 9.48, "CCSD(T)": 9.55}, {"member": "e⁻ + Sc(NH2) → Sc⁺ + NH2 + 2 e⁻", "note": "In the reference determinant of CCSD(T), Sc(NH2) is a mixture of spins (⟨S²⟩ is 0.28, against 0.00 for a pure singlet), which makes CCSD(T) and B2GP-PLYP-D3(BJ) less sure. In r²SCAN-D4, Sc⁺ slid away from the electronic state that it started in.", "ωB97M-V": 10.05, "PBE0-D3(BJ)": 9.97, "r²SCAN-D4": 9.93, "B2GP-PLYP-D3(BJ)": 10.03, "CCSD(T)": 10.35}, {"member": "e⁻ + Y(NH2) → Y⁺ + NH2 + 2 e⁻", "note": "The methods disagree on the spin of Y⁺: the triplet is lower in PBE0-D3(BJ) and r²SCAN-D4, by up to 0.10 eV. The relaxed Y⁺ is taken as the singlet in every method. In ωB97M-V, Y⁺ is a mixture of spins (⟨S²⟩ is 0.51, against 0.00 for a pure singlet), and no energy is corrected for that.", "ωB97M-V": 10.41, "PBE0-D3(BJ)": 10.39, "r²SCAN-D4": 10.08, "B2GP-PLYP-D3(BJ)": 10.44, "CCSD(T)": 10.47}, {"member": "e⁻ + La(NH2) → La⁺ + NH2 + 2 e⁻", "note": "One determinant may give only part of the spin–orbit lowering of the free La⁺, so thresholds that produce it may be too high.", "ωB97M-V": 9.57, "PBE0-D3(BJ)": 9.43, "r²SCAN-D4": 9.36, "B2GP-PLYP-D3(BJ)": 9.68, "CCSD(T)": 9.75}, {"member": "e⁻ + Ti(NH2) → Ti⁺ + NH2 + 2 e⁻", "note": "ωB97M-V is 0.47 eV from CCSD(T) for this value, so the main value is unsure.", "ωB97M-V": 9.87, "PBE0-D3(BJ)": 10.05, "r²SCAN-D4": 10.11, "B2GP-PLYP-D3(BJ)": 10.05, "CCSD(T)": 10.34}, {"member": "e⁻ + Zr(NH2) → Zr⁺ + NH2 + 2 e⁻", "note": "The methods disagree on the spin of Zr(NH2): the quartet is lower in PBE0-D3(BJ) and r²SCAN-D4, by up to 0.06 eV. The relaxed Zr(NH2) is taken as the doublet in every method. In the reference determinant of B2GP-PLYP-D3(BJ), Zr(NH2) is a mixture of spins (⟨S²⟩ is 0.93, against 0.75 for a pure doublet), which makes B2GP-PLYP-D3(BJ) less sure. Its own record has more doubts.", "ωB97M-V": 10.52, "PBE0-D3(BJ)": 10.33, "r²SCAN-D4": 10.31, "B2GP-PLYP-D3(BJ)": 10.45, "CCSD(T)": 10.66}, {"member": "e⁻ + Hf(NH2) → Hf⁺ + NH2 + 2 e⁻", "note": "In ωB97M-V, Hf⁺ is a mixture of spins (⟨S²⟩ is 0.91, against 0.75 for a pure doublet), and no energy is corrected for that. One determinant may give only part of the spin–orbit lowering of the free Hf⁺, so thresholds that produce it may be too high.", "ωB97M-V": 10.86, "PBE0-D3(BJ)": 10.94, "r²SCAN-D4": 10.89, "B2GP-PLYP-D3(BJ)": 10.92, "CCSD(T)": 10.88}, {"member": "e⁻ + V(NH2) → V⁺ + NH2 + 2 e⁻", "ωB97M-V": 9.95, "PBE0-D3(BJ)": 10.15, "r²SCAN-D4": 10.33, "B2GP-PLYP-D3(BJ)": 9.91, "CCSD(T)": 10.22}, {"member": "e⁻ + Nb(NH2) → Nb⁺ + NH2 + 2 e⁻", "note": "One determinant may give only part of the spin–orbit lowering of the free Nb⁺, so thresholds that produce it may be too high.", "ωB97M-V": 10.42, "PBE0-D3(BJ)": 10.67, "r²SCAN-D4": 10.83, "B2GP-PLYP-D3(BJ)": 10.58, "CCSD(T)": 10.67}, {"member": "e⁻ + Ta(NH2) → Ta⁺ + NH2 + 2 e⁻", "note": "In the reference determinant of B2GP-PLYP-D3(BJ), Ta(NH2) is a mixture of spins (⟨S²⟩ is 2.20, against 2.00 for a pure triplet), which makes B2GP-PLYP-D3(BJ) less sure. One determinant may give only part of the spin–orbit lowering of the free Ta⁺, so thresholds that produce it may be too high.", "ωB97M-V": 11.57, "PBE0-D3(BJ)": 11.38, "r²SCAN-D4": 11.37, "B2GP-PLYP-D3(BJ)": 11.52, "CCSD(T)": 11.53}, {"member": "e⁻ + Mo(NH2) → Mo⁺ + NH2 + 2 e⁻", "note": "Mo(NH2) keeps 1 imaginary mode, of up to 197i cm⁻¹, which pushing the atoms that way didn't remove.", "ωB97M-V": 9.67, "PBE0-D3(BJ)": 9.83, "r²SCAN-D4": 10.07, "B2GP-PLYP-D3(BJ)": 9.74, "CCSD(T)": 9.78}, {"member": "e⁻ + W(NH2) → W⁺ + NH2 + 2 e⁻", "note": "The methods disagree on the spin of W(NH2): the sextet is lower in PBE0-D3(BJ) and r²SCAN-D4, by up to 0.19 eV. The relaxed W(NH2) is taken as the quartet in every method.", "ωB97M-V": 11.54, "PBE0-D3(BJ)": 11.28, "r²SCAN-D4": 11.23, "B2GP-PLYP-D3(BJ)": 11.49, "CCSD(T)": 11.44}, {"member": "e⁻ + Re(NH2) → Re⁺ + NH2 + 2 e⁻", "note": "ωB97M-V is 0.40 eV from CCSD(T) for this value, so the main value is unsure.", "ωB97M-V": 10.6, "PBE0-D3(BJ)": 10.25, "r²SCAN-D4": 10.2, "B2GP-PLYP-D3(BJ)": 10.49, "CCSD(T)": 10.21}, {"member": "e⁻ + Ru(NH2) → Ru⁺ + NH2 + 2 e⁻", "note": "One determinant may give only part of the spin–orbit lowering of the free Ru⁺, so thresholds that produce it may be too high.", "ωB97M-V": 9.7, "PBE0-D3(BJ)": 9.93, "r²SCAN-D4": 10.2, "B2GP-PLYP-D3(BJ)": 9.79, "CCSD(T)": 9.86}, {"member": "e⁻ + Co(NH2) → Co⁺ + NH2 + 2 e⁻", "note": "In ωB97M-V, Co(NH2) is a mixture of spins (⟨S²⟩ is 2.20, against 2.00 for a pure triplet), and no energy is corrected for that.", "ωB97M-V": 10.24, "PBE0-D3(BJ)": 10.33, "r²SCAN-D4": 10.76, "B2GP-PLYP-D3(BJ)": 9.72, "CCSD(T)": 10.36}, {"member": "e⁻ + Rh(NH2) → Rh⁺ + NH2 + 2 e⁻", "note": "One determinant may give only part of the spin–orbit lowering of the free Rh⁺, so thresholds that produce it may be too high.", "ωB97M-V": 9.84, "PBE0-D3(BJ)": 10.03, "r²SCAN-D4": 10.28, "B2GP-PLYP-D3(BJ)": 9.89, "CCSD(T)": 9.98}, {"member": "e⁻ + Ir(NH2) → Ir⁺ + NH2 + 2 e⁻", "note": "The methods disagree on the spin of Ir⁺: the triplet is lower in ωB97M-V, by up to 0.13 eV. The relaxed Ir⁺ is taken as the quintet in every method.", "ωB97M-V": 11.97, "PBE0-D3(BJ)": 11.89, "r²SCAN-D4": 12.04, "B2GP-PLYP-D3(BJ)": 11.92, "CCSD(T)": 11.78}, {"member": "e⁻ + Ni(NH2) → Ni⁺ + NH2 + 2 e⁻", "note": "The double hybrid lies 0.92 eV outside the other functionals' range for this value. Either side may be wrong, as where one determinant describes a species badly. In the reference determinant of CCSD(T), Ni(NH2) is a mixture of spins (⟨S²⟩ is 1.24, against 0.75 for a pure doublet), which makes CCSD(T) and B2GP-PLYP-D3(BJ) less sure. Its own record has more doubts.", "ωB97M-V": 10.34, "PBE0-D3(BJ)": 10.47, "r²SCAN-D4": 11.08, "B2GP-PLYP-D3(BJ)": 9.42, "CCSD(T)": 10.47}, {"member": "e⁻ + Cu(NH2) → Cu⁺ + NH2 + 2 e⁻", "ωB97M-V": 10.27, "PBE0-D3(BJ)": 10.38, "r²SCAN-D4": 10.85, "B2GP-PLYP-D3(BJ)": 10.37, "CCSD(T)": 10.39}, {"member": "e⁻ + Zn(NH2) → Zn⁺ + NH2 + 2 e⁻", "ωB97M-V": 10.44, "PBE0-D3(BJ)": 10.35, "r²SCAN-D4": 10.55, "B2GP-PLYP-D3(BJ)": 10.32, "CCSD(T)": 10.43}, {"member": "e⁻ + B(NH2) → B⁺ + NH2 + 2 e⁻", "ωB97M-V": 13.95, "PBE0-D3(BJ)": 14.18, "r²SCAN-D4": 14.19, "B2GP-PLYP-D3(BJ)": 13.97, "CCSD(T)": 13.73}, {"member": "e⁻ + Al(NH2) → Al⁺ + NH2 + 2 e⁻", "ωB97M-V": 10.09, "PBE0-D3(BJ)": 10.29, "r²SCAN-D4": 10.33, "B2GP-PLYP-D3(BJ)": 10.21, "CCSD(T)": 10.33}, {"member": "e⁻ + Ga(NH2) → Ga⁺ + NH2 + 2 e⁻", "ωB97M-V": 9.58, "PBE0-D3(BJ)": 9.61, "r²SCAN-D4": 9.73, "B2GP-PLYP-D3(BJ)": 9.63, "CCSD(T)": 9.67}, {"member": "e⁻ + In(NH2) → In⁺ + NH2 + 2 e⁻", "ωB97M-V": 8.81, "PBE0-D3(BJ)": 8.77, "r²SCAN-D4": 8.84, "B2GP-PLYP-D3(BJ)": 8.79, "CCSD(T)": 8.81}, {"member": "e⁻ + Si(NH2) → Si⁺ + NH2 + 2 e⁻", "ωB97M-V": 12.33, "PBE0-D3(BJ)": 12.53, "r²SCAN-D4": 12.59, "B2GP-PLYP-D3(BJ)": 12.34, "CCSD(T)": 12.45}, {"member": "e⁻ + Ge(NH2) → Ge⁺ + NH2 + 2 e⁻", "ωB97M-V": 11.28, "PBE0-D3(BJ)": 11.43, "r²SCAN-D4": 11.56, "B2GP-PLYP-D3(BJ)": 11.36, "CCSD(T)": 11.41}, {"member": "e⁻ + Sn(NH2) → Sn⁺ + NH2 + 2 e⁻", "ωB97M-V": 10.06, "PBE0-D3(BJ)": 10.13, "r²SCAN-D4": 10.22, "B2GP-PLYP-D3(BJ)": 10.09, "CCSD(T)": 10.14}, {"member": "e⁻ + P(NH2) → P⁺ + NH2 + 2 e⁻", "note": "The methods disagree on the spin of P(NH2): the singlet is lower in ωB97M-V, by up to 0.10 eV. The relaxed P(NH2) is taken as the triplet in every method.", "ωB97M-V": 13.47, "PBE0-D3(BJ)": 13.71, "r²SCAN-D4": 13.73, "B2GP-PLYP-D3(BJ)": 13.42, "CCSD(T)": 13.48}, {"member": "e⁻ + As(NH2) → As⁺ + NH2 + 2 e⁻", "note": "The singlet of As(NH2) lies too close to its triplet to be sure of its spin. One determinant may give only part of the spin–orbit lowering of the free As⁺, so thresholds that produce it may be too high.", "ωB97M-V": 12.25, "PBE0-D3(BJ)": 12.46, "r²SCAN-D4": 12.57, "B2GP-PLYP-D3(BJ)": 12.26, "CCSD(T)": 12.29}, {"member": "e⁻ + Sb(NH2) → Sb⁺ + NH2 + 2 e⁻", "note": "The singlet of Sb(NH2) lies too close to its triplet to be sure of its spin. One determinant may give only part of the spin–orbit lowering of the free Sb⁺, so thresholds that produce it may be too high.", "ωB97M-V": 10.97, "PBE0-D3(BJ)": 11.09, "r²SCAN-D4": 11.17, "B2GP-PLYP-D3(BJ)": 10.93, "CCSD(T)": 10.96}, {"member": "e⁻ + Bi(NH2) → Bi⁺ + NH2 + 2 e⁻", "note": "One determinant may give only part of the spin–orbit lowering of the free Bi⁺, so thresholds that produce it may be too high.", "ωB97M-V": 9.29, "PBE0-D3(BJ)": 9.39, "r²SCAN-D4": 9.44, "B2GP-PLYP-D3(BJ)": 9.25, "CCSD(T)": 9.23}, {"member": "e⁻ + Se(NH2) → Se⁺ + NH2 + 2 e⁻", "ωB97M-V": 12.46, "PBE0-D3(BJ)": 12.52, "r²SCAN-D4": 12.52, "B2GP-PLYP-D3(BJ)": 12.31, "CCSD(T)": 12.24}, {"member": "e⁻ + Te(NH2) → Te⁺ + NH2 + 2 e⁻", "ωB97M-V": 11.23, "PBE0-D3(BJ)": 11.25, "r²SCAN-D4": 11.2, "B2GP-PLYP-D3(BJ)": 11.08, "CCSD(T)": 11.02}], "agreement": {"margin": 0.05, "all methods": {"on_each_member's_sign": {"agree": 33, "disagree": 0}, "on_each_pair's_order": {"agree": 424, "disagree": 70, "too_close_to_tell": 34}}, "PBE0-D3(BJ) against ωB97M-V": {"on_each_member's_sign": {"agree": 33, "disagree": 0}, "on_each_pair's_order": {"agree": 484, "disagree": 16, "too_close_to_tell": 28}, "mean_difference": 0.0567, "mean_absolute_difference_as_percent_of_the_mean_size": 1.3, "mean_absolute_difference_in_changes_between_members_as_percent_of_their_mean_size": 13.3}, "r²SCAN-D4 against ωB97M-V": {"on_each_member's_sign": {"agree": 33, "disagree": 0}, "on_each_pair's_order": {"agree": 457, "disagree": 40, "too_close_to_tell": 31}, "mean_difference": 0.151, "mean_absolute_difference_as_percent_of_the_mean_size": 2.4, "mean_absolute_difference_in_changes_between_members_as_percent_of_their_mean_size": 24.2}, "B2GP-PLYP-D3(BJ) against ωB97M-V": {"on_each_member's_sign": {"agree": 33, "disagree": 0}, "on_each_pair's_order": {"agree": 481, "disagree": 23, "too_close_to_tell": 24}, "mean_difference": -0.0355, "mean_absolute_difference_as_percent_of_the_mean_size": 1.0, "mean_absolute_difference_in_changes_between_members_as_percent_of_their_mean_size": 13.1}, "CCSD(T) against ωB97M-V": {"on_each_member's_sign": {"agree": 33, "disagree": 0}, "on_each_pair's_order": {"agree": 487, "disagree": 14, "too_close_to_tell": 27}, "mean_difference": 0.0564, "mean_absolute_difference_as_percent_of_the_mean_size": 1.3, "mean_absolute_difference_in_changes_between_members_as_percent_of_their_mean_size": 14.6}}}, {"quantity": "the threshold at 0 K of dissociative attachment, with the electron on what remains, in eV", "methods_and_checks": ["A threshold is the least energy that an electron has to bring for the parts at rest, with no barrier or resonance calculated, and a negative one means that the step gives out energy. Single points in PySCF, in a triple-zeta basis with diffuse functions (quadruple zeta for CCSD(T)), on ωB97X-D3(BJ) structures, with a shared spin–orbit shift and, unless the value is vertical, zero-point energy. A member may never have been made. Each ion has the lowest form that any start reached. Other isomers weren't searched for, and may lie lower. Thresholds of attachment aren't checked against measurements."], "members": [{"member": "e⁻ + La(NH2) → La⁻ + NH2", "note": "One determinant may give only part of the spin–orbit lowering of the free La⁻, so thresholds that produce it may be too high.", "ωB97M-V": 3.85, "PBE0-D3(BJ)": 3.53, "r²SCAN-D4": 3.41, "B2GP-PLYP-D3(BJ)": 3.8, "CCSD(T)": 3.68}, {"member": "e⁻ + Ti(NH2) → Ti⁻ + NH2", "ωB97M-V": 3.21, "PBE0-D3(BJ)": 3.25, "r²SCAN-D4": 3.16, "B2GP-PLYP-D3(BJ)": 3.34, "CCSD(T)": 3.35}, {"member": "e⁻ + Zr(NH2) → Zr⁻ + NH2", "note": "The methods disagree on the spin of Zr(NH2): the quartet is lower in PBE0-D3(BJ) and r²SCAN-D4, by up to 0.06 eV. The relaxed Zr(NH2) is taken as the doublet in every method. In the reference determinant of B2GP-PLYP-D3(BJ), Zr(NH2) is a mixture of spins (⟨S²⟩ is 0.93, against 0.75 for a pure doublet), which makes B2GP-PLYP-D3(BJ) less sure. Its own record has more doubts.", "ωB97M-V": 3.67, "PBE0-D3(BJ)": 3.4, "r²SCAN-D4": 3.28, "B2GP-PLYP-D3(BJ)": 3.73, "CCSD(T)": 3.72}, {"member": "e⁻ + V(NH2) → V⁻ + NH2", "ωB97M-V": 2.87, "PBE0-D3(BJ)": 2.99, "r²SCAN-D4": 3.05, "B2GP-PLYP-D3(BJ)": 2.91, "CCSD(T)": 2.99}, {"member": "e⁻ + Nb(NH2) → Nb⁻ + NH2", "note": "One determinant may give only part of the spin–orbit lowering of the free Nb⁻, so thresholds that produce it may be too high.", "ωB97M-V": 3.13, "PBE0-D3(BJ)": 3.3, "r²SCAN-D4": 3.29, "B2GP-PLYP-D3(BJ)": 3.23, "CCSD(T)": 3.06}, {"member": "e⁻ + Ta(NH2) → Ta⁻ + NH2", "note": "In the reference determinant of B2GP-PLYP-D3(BJ), Ta(NH2) is a mixture of spins (⟨S²⟩ is 2.20, against 2.00 for a pure triplet), which makes B2GP-PLYP-D3(BJ) less sure. One determinant may give only part of the spin–orbit lowering of the free Ta⁻, so thresholds that produce it may be too high.", "ωB97M-V": 4.08, "PBE0-D3(BJ)": 3.84, "r²SCAN-D4": 3.9, "B2GP-PLYP-D3(BJ)": 4.11, "CCSD(T)": 3.92}, {"member": "e⁻ + Mo(NH2) → Mo⁻ + NH2", "note": "Mo(NH2) keeps 1 imaginary mode, of up to 197i cm⁻¹, which pushing the atoms that way didn't remove.", "ωB97M-V": 2.14, "PBE0-D3(BJ)": 2.29, "r²SCAN-D4": 2.27, "B2GP-PLYP-D3(BJ)": 2.2, "CCSD(T)": 1.99}, {"member": "e⁻ + W(NH2) → W⁻ + NH2", "note": "The methods disagree on the spin of W(NH2): the sextet is lower in PBE0-D3(BJ) and r²SCAN-D4, by up to 0.19 eV. The relaxed W(NH2) is taken as the quartet in every method.", "ωB97M-V": 2.91, "PBE0-D3(BJ)": 2.7, "r²SCAN-D4": 2.62, "B2GP-PLYP-D3(BJ)": 2.95, "CCSD(T)": 2.71}, {"member": "e⁻ + Ru(NH2) → Ru⁻ + NH2", "note": "One determinant may give only part of the spin–orbit lowering of the free Ru⁻, so thresholds that produce it may be too high.", "ωB97M-V": 1.87, "PBE0-D3(BJ)": 1.85, "r²SCAN-D4": 1.85, "B2GP-PLYP-D3(BJ)": 1.78, "CCSD(T)": 1.62}, {"member": "e⁻ + Co(NH2) → Co⁻ + NH2", "note": "In ωB97M-V, Co(NH2) is a mixture of spins (⟨S²⟩ is 2.20, against 2.00 for a pure triplet), and no energy is corrected for that.", "ωB97M-V": 1.99, "PBE0-D3(BJ)": 1.84, "r²SCAN-D4": 1.87, "B2GP-PLYP-D3(BJ)": 1.44, "CCSD(T)": 1.89}, {"member": "e⁻ + Rh(NH2) → Rh⁻ + NH2", "note": "One determinant may give only part of the spin–orbit lowering of the free Rh⁻, so thresholds that produce it may be too high.", "ωB97M-V": 1.73, "PBE0-D3(BJ)": 1.59, "r²SCAN-D4": 1.56, "B2GP-PLYP-D3(BJ)": 1.52, "CCSD(T)": 1.41}, {"member": "e⁻ + Ir(NH2) → Ir⁻ + NH2", "ωB97M-V": 1.71, "PBE0-D3(BJ)": 1.63, "r²SCAN-D4": 1.61, "B2GP-PLYP-D3(BJ)": 1.6, "CCSD(T)": 1.45}, {"member": "e⁻ + Ni(NH2) → Ni⁻ + NH2", "note": "The double hybrid lies 0.86 eV outside the other functionals' range for this value. Either side may be wrong, as where one determinant describes a species badly. In the reference determinant of CCSD(T), Ni(NH2) is a mixture of spins (⟨S²⟩ is 1.24, against 0.75 for a pure doublet), which makes CCSD(T) and B2GP-PLYP-D3(BJ) less sure. Its own record has more doubts.", "ωB97M-V": 1.78, "PBE0-D3(BJ)": 1.64, "r²SCAN-D4": 1.82, "B2GP-PLYP-D3(BJ)": 0.78, "CCSD(T)": 1.7}, {"member": "e⁻ + Cu(NH2) → Cu⁻ + NH2", "ωB97M-V": 1.48, "PBE0-D3(BJ)": 1.3, "r²SCAN-D4": 1.33, "B2GP-PLYP-D3(BJ)": 1.48, "CCSD(T)": 1.42}, {"member": "e⁻ + B(NH2) → B⁻ + NH2", "ωB97M-V": 5.38, "PBE0-D3(BJ)": 5.08, "r²SCAN-D4": 4.85, "B2GP-PLYP-D3(BJ)": 5.28, "CCSD(T)": 5.25}, {"member": "e⁻ + Al(NH2) → Al⁻ + NH2", "ωB97M-V": 4.12, "PBE0-D3(BJ)": 3.7, "r²SCAN-D4": 3.58, "B2GP-PLYP-D3(BJ)": 4.02, "CCSD(T)": 3.93}, {"member": "e⁻ + Ga(NH2) → Ga⁻ + NH2", "note": "One determinant may give only part of the spin–orbit lowering of the free Ga⁻, so thresholds that produce it may be too high.", "ωB97M-V": 3.49, "PBE0-D3(BJ)": 3.24, "r²SCAN-D4": 3.15, "B2GP-PLYP-D3(BJ)": 3.51, "CCSD(T)": 3.44}, {"member": "e⁻ + In(NH2) → In⁻ + NH2", "note": "One determinant may give only part of the spin–orbit lowering of the free In⁻, so thresholds that produce it may be too high.", "ωB97M-V": 2.8, "PBE0-D3(BJ)": 2.57, "r²SCAN-D4": 2.48, "B2GP-PLYP-D3(BJ)": 2.83, "CCSD(T)": 2.75}, {"member": "e⁻ + Si(NH2) → Si⁻ + NH2", "ωB97M-V": 3.15, "PBE0-D3(BJ)": 2.9, "r²SCAN-D4": 2.77, "B2GP-PLYP-D3(BJ)": 3.09, "CCSD(T)": 2.94}, {"member": "e⁻ + Ge(NH2) → Ge⁻ + NH2", "ωB97M-V": 2.47, "PBE0-D3(BJ)": 2.29, "r²SCAN-D4": 2.17, "B2GP-PLYP-D3(BJ)": 2.48, "CCSD(T)": 2.34}, {"member": "e⁻ + Sn(NH2) → Sn⁻ + NH2", "ωB97M-V": 1.91, "PBE0-D3(BJ)": 1.72, "r²SCAN-D4": 1.61, "B2GP-PLYP-D3(BJ)": 1.91, "CCSD(T)": 1.77}, {"member": "e⁻ + P(NH2) → P⁻ + NH2", "note": "The methods disagree on the spin of P(NH2): the singlet is lower in ωB97M-V, by up to 0.10 eV. The relaxed P(NH2) is taken as the triplet in every method.", "ωB97M-V": 2.44, "PBE0-D3(BJ)": 2.42, "r²SCAN-D4": 2.34, "B2GP-PLYP-D3(BJ)": 2.41, "CCSD(T)": 2.31}, {"member": "e⁻ + As(NH2) → As⁻ + NH2", "note": "The singlet of As(NH2) lies too close to its triplet to be sure of its spin.", "ωB97M-V": 1.85, "PBE0-D3(BJ)": 1.85, "r²SCAN-D4": 1.75, "B2GP-PLYP-D3(BJ)": 1.87, "CCSD(T)": 1.78}, {"member": "e⁻ + Sb(NH2) → Sb⁻ + NH2", "note": "The singlet of Sb(NH2) lies too close to its triplet to be sure of its spin.", "ωB97M-V": 1.32, "PBE0-D3(BJ)": 1.3, "r²SCAN-D4": 1.22, "B2GP-PLYP-D3(BJ)": 1.36, "CCSD(T)": 1.27}, {"member": "e⁻ + Bi(NH2) → Bi⁻ + NH2", "ωB97M-V": 0.93, "PBE0-D3(BJ)": 0.92, "r²SCAN-D4": 0.84, "B2GP-PLYP-D3(BJ)": 0.98, "CCSD(T)": 0.89}, {"member": "e⁻ + Se(NH2) → Se⁻ + NH2", "ωB97M-V": 0.76, "PBE0-D3(BJ)": 0.8, "r²SCAN-D4": 0.68, "B2GP-PLYP-D3(BJ)": 0.75, "CCSD(T)": 0.7}, {"member": "e⁻ + Te(NH2) → Te⁻ + NH2", "ωB97M-V": 0.33, "PBE0-D3(BJ)": 0.35, "r²SCAN-D4": 0.24, "B2GP-PLYP-D3(BJ)": 0.35, "CCSD(T)": 0.3}], "agreement": {"margin": 0.05, "all methods": {"on_each_member's_sign": {"agree": 27, "disagree": 0}, "on_each_pair's_order": {"agree": 314, "disagree": 21, "too_close_to_tell": 16}}, "PBE0-D3(BJ) against ωB97M-V": {"on_each_member's_sign": {"agree": 27, "disagree": 0}, "on_each_pair's_order": {"agree": 333, "disagree": 3, "too_close_to_tell": 15}, "mean_difference": -0.114, "mean_absolute_difference_as_percent_of_the_mean_size": 6.2, "mean_absolute_difference_in_changes_between_members_as_percent_of_their_mean_size": 13.3}, "r²SCAN-D4 against ωB97M-V": {"on_each_member's_sign": {"agree": 27, "disagree": 0}, "on_each_pair's_order": {"agree": 329, "disagree": 7, "too_close_to_tell": 15}, "mean_difference": -0.173, "mean_absolute_difference_as_percent_of_the_mean_size": 8.4, "mean_absolute_difference_in_changes_between_members_as_percent_of_their_mean_size": 16.7}, "B2GP-PLYP-D3(BJ) against ωB97M-V": {"on_each_member's_sign": {"agree": 27, "disagree": 0}, "on_each_pair's_order": {"agree": 330, "disagree": 9, "too_close_to_tell": 12}, "mean_difference": -0.0615, "mean_absolute_difference_as_percent_of_the_mean_size": 4.4, "mean_absolute_difference_in_changes_between_members_as_percent_of_their_mean_size": 13.7}, "CCSD(T) against ωB97M-V": {"on_each_member's_sign": {"agree": 27, "disagree": 0}, "on_each_pair's_order": {"agree": 336, "disagree": 1, "too_close_to_tell": 14}, "mean_difference": -0.103, "mean_absolute_difference_as_percent_of_the_mean_size": 5.1, "mean_absolute_difference_in_changes_between_members_as_percent_of_their_mean_size": 8.9}}}]}